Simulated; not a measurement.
{"material": "A free film of anatase (I4₁/amd) TiO2 with (101) faces, 6 layers of cations thick, in a 2×1 cell, at its crystal's own lattice, bare, doped with 1 × (2 N for O and 1 O vacancy) in the cell", "series": ["A free film of TiO2, 6 layers of cations thick, with 4 in each, at its crystal's own lattice, doped with 1 × (2 N for O and 1 O vacancy) in the cell. What changes is the phase and its face.", "A free film of anatase (I4₁/amd) TiO2 with (101) faces, 6 layers of cations thick, in a 2×1 cell, at its crystal's own lattice, bare, doped with 1 × (a dopant's neutral group) in the cell. What changes is the dopant."], "method": "Plane-wave PAW DFT in VASP 6.6.1, with static nuclei and a 600 eV cutoff, on a neutral periodic film of Ti24O45N2 with 14 Å of vacuum and a dipole correction. It was cut from the crystal's r²SCAN+rVV10 structure (indexed on a cell of 3.775, 3.775 and 9.530 Å at 90.0°, 90.0° and 90.0°), with a face of 7.549 × 5.462 Å at 69.8°. Energies are on a 1×3 k-mesh that is shifted off Γ. Levels are on a 2×2 one with Γ, which can miss a band's edge, and so are HSE06's energies, as differences from r²SCAN+rVV10's. One-shot HSE06 is HSE06's energy and levels on r²SCAN+rVV10's orbitals, without self-consistency. There is no vibrational energy, substrate or electrode. The cell has 24 cation sites, 4 in each layer, so the dopants aren't dilute. At each depth the learned potential PET-MAD, with an electrostatic term of ours, searched their sites and surroundings, from the undoped film's r²SCAN+rVV10 structure. The dopants stay in the named layers of cations, or for an anion beside them, and anything that only balances their charge may lie about a layer further. The middle is only 2 layers under a face's, so it isn't the bulk. It is both central layers, which dopants may share, so the sign of the vacuum's step there can depend on which the search took. r²SCAN+rVV10 relaxed the lowest few, with every atom free and steps from PET-MAD, and the other functionals' values are single points on the lowest that keeps the phase, or failing that the lowest. For the solution energy the undoped film takes up 2 NH3 and gives off 3 H2O, with molecules as free ones at 0 K. By our own mark, a doped film keeps its phase if the bonds of the half of its cations that lie furthest from the dopants are, as vectors, within 0.16 Å of the undoped film's on average.", "known_errors": ["r²SCAN+rVV10's segregation energies, against 4 estimated from annealed surfaces (Y in ZrO2 and Al2O3, Ca in MgO and Mg in Al2O3): 143% off on average (our mark is 50%), and 3 are too large in size; 4 of 4 have the right sign. This missed our marks. Their trends across dopants, and the solution energies, are unchecked.", "The crystals' ionisation energies in HSE06, one-shot or self-consistent, against 9 from photoemission on oxides and GaN: 7% off on average (our mark is 10%), and 3 are too large in size; the changes between them are 71% off (mark 50%), and 24 of 27 go the right way. This missed our marks.", "A search with twice the effort, from another seed, found a lower form, by over 0.05 eV a cell, in 3 of 35 of the dopants' depths that keep their phase. The largest gain was 1.05 eV a cell, or 70% of their mean solution energy.", "In PBEsol, Quantum ESPRESSO's energies for each area differ from VASP's by 1.1% on average, in 82 of our bare films.", "On average over the 83 of our bare TiO2 films that had both, one-shot HSE06 differs from self-consistent HSE06 by 1.2% in the energy for each area, -0.04 eV (-0.4%) in the ionisation energy and +0.40 eV (+10.1%) in the gap.", "All these functionals put the anatase, brookite and α-PbO₂-type crystals under rutile, but calorimetry has the first two 27 and 7 meV per cation over it (Ranade et al., 2002), so comparisons of TiO2's phases are biased against rutile.", "A dopant's own empty level may be further off. One-shot gaps are wider than self-consistent ones by 10% in TiO2, 32% in CeO2, and within 5% of them in our other compounds that had both.", "A doped film often has several nearly tied forms, and which is lowest can change the vacuum's step by 1 eV, or as much as its whole size."], "thickness_at_the_crystal's_density_nm": 2.11, "segregation_energy_eV_per_N": {"about": "The film's energy with the dopants there, over that with them in its middle.", "in the top layer": {"r²SCAN+rVV10": -0.139, "r²SCAN": -0.102, "PBEsol": -0.08, "LDA": -0.13, "one-shot HSE06": -0.05, "methods_agree_on_the_sign": "yes"}, "in the second layer": {"r²SCAN+rVV10": 0.004, "r²SCAN": 0.006, "PBEsol": 0.004, "LDA": -0.002, "one-shot HSE06": 0.004, "methods_agree_on_the_sign": "too close to tell"}}, "about_the_edges": "Against the vacuum beside each face. The film's own edges are its last filled and first empty levels, wherever in the film they lie.", "the_undoped_film's_own_edges_eV": {"r²SCAN+rVV10": {"top": {"ionisation_energy": 7.69, "electron_affinity": 5.09}, "bottom": {"ionisation_energy": 7.7, "electron_affinity": 5.1}, "gap": 2.6}, "one-shot HSE06": {"top": {"ionisation_energy": 8.38, "electron_affinity": 4.27}, "bottom": {"ionisation_energy": 8.39, "electron_affinity": 4.28}, "gap": 4.11}}, "about_the_sites": "Coordinations are Hoppe's effective ones, with their weighted bond lengths, and charges are Bader's. A vacancy's place is the undoped film's O site that is left over when the others are paired with the doped film's anions. Those often move so that two or more sites share the vacancy, and another of them, a few Å away, could then as well have been given.", "with_the_dopants": {"in the top layer": {"search": "PET-MAD relaxed 796 starts, of which 0 left the phase, and r²SCAN+rVV10 relaxed 3. The others ended +0.10 and +0.10 eV from this one.", "r²SCAN+rVV10_change_in_the_bonds_far_from_them_A": 0.01, "that_change_in_each_layer_from_the_top_A": [0.41, 0.13, 0.05, 0.02, 0.01, 0.01], "solution_energy_eV_per_N": {"r²SCAN+rVV10": 2.58, "r²SCAN": 2.531, "PBEsol": 2.318, "LDA": 2.503, "one-shot HSE06": 2.357, "methods_agree_on_the_sign": "yes"}, "change_from_the_undoped_film_in_the_top's_vacuum_over_the_bottom's_eV": {"r²SCAN+rVV10": -0.82, "r²SCAN": -0.82, "PBEsol": -0.76, "LDA": -0.75}, "the_film's_own_edges_eV": {"r²SCAN+rVV10": {"top": {"ionisation_energy": 6.35, "electron_affinity": 4.22}, "bottom": {"ionisation_energy": 7.19, "electron_affinity": 5.05}, "gap": 2.13}, "one-shot HSE06": {"top": {"ionisation_energy": 6.83, "electron_affinity": 3.41}, "bottom": {"ionisation_energy": 7.67, "electron_affinity": 4.24}, "gap": 3.42}}, "r²SCAN+rVV10_sites": [{"what": "N", "depth_under_the_top_layer_A": 0.97, "as": "1 N on 3 cations at 1.91 Å, -1.41 e"}, {"what": "N", "depth_under_the_top_layer_A": 0.4, "distances_to_those_before_A": [2.93], "as": "1 N on 3 cations at 1.91 Å, -1.35 e"}, {"what": "O vacancy", "depth_under_the_top_layer_A": -1.18, "distances_to_those_before_A": [2.18, 3.03]}]}, "in the second layer": {"search": "PET-MAD relaxed 796 starts, of which 0 left the phase, and r²SCAN+rVV10 relaxed 3. The others ended +0.07 and +0.17 eV from this one.", "r²SCAN+rVV10_change_in_the_bonds_far_from_them_A": 0.01, "that_change_in_each_layer_from_the_top_A": [0.08, 0.52, 0.07, 0.02, 0.01, 0.01], "solution_energy_eV_per_N": {"r²SCAN+rVV10": 2.723, "r²SCAN": 2.64, "PBEsol": 2.402, "LDA": 2.631, "one-shot HSE06": 2.411, "methods_agree_on_the_sign": "yes"}, "change_from_the_undoped_film_in_the_top's_vacuum_over_the_bottom's_eV": {"r²SCAN+rVV10": -0.07, "r²SCAN": -0.07, "PBEsol": -0.07, "LDA": -0.07}, "the_film's_own_edges_eV": {"r²SCAN+rVV10": {"top": {"ionisation_energy": 7.18, "electron_affinity": 4.95}, "bottom": {"ionisation_energy": 7.25, "electron_affinity": 5.02}, "gap": 2.23}, "one-shot HSE06": {"top": {"ionisation_energy": 7.66, "electron_affinity": 4.13}, "bottom": {"ionisation_energy": 7.74, "electron_affinity": 4.2}, "gap": 3.53}}, "r²SCAN+rVV10_sites": [{"what": "N", "depth_under_the_top_layer_A": 3.84, "as": "1 N on 3 cations at 1.86 Å, -1.32 e"}, {"what": "N", "depth_under_the_top_layer_A": 3.28, "distances_to_those_before_A": [2.52], "as": "1 N on 3 cations at 1.89 Å, -1.40 e"}, {"what": "O vacancy", "depth_under_the_top_layer_A": 3.82, "distances_to_those_before_A": [3.77, 2.23]}]}, "in the middle": {"search": "PET-MAD relaxed 915 starts, of which 4 left the phase, and r²SCAN+rVV10 relaxed 3. The others ended +0.17 and +0.25 eV from this one.", "r²SCAN+rVV10_change_in_the_bonds_far_from_them_A": 0.02, "that_change_in_each_layer_from_the_top_A": [0.02, 0.08, 0.52, 0.07, 0.02, 0.01], "solution_energy_eV_per_N": {"r²SCAN+rVV10": 2.719, "r²SCAN": 2.634, "PBEsol": 2.397, "LDA": 2.633, "one-shot HSE06": 2.408, "methods_agree_on_the_sign": "yes"}, "change_from_the_undoped_film_in_the_top's_vacuum_over_the_bottom's_eV": {"r²SCAN+rVV10": -0.05, "r²SCAN": -0.05, "PBEsol": -0.06, "LDA": -0.06}, "the_film's_own_edges_eV": {"r²SCAN+rVV10": {"top": {"ionisation_energy": 7.17, "electron_affinity": 4.88}, "bottom": {"ionisation_energy": 7.23, "electron_affinity": 4.94}, "gap": 2.29}, "one-shot HSE06": {"top": {"ionisation_energy": 7.67, "electron_affinity": 4.06}, "bottom": {"ionisation_energy": 7.73, "electron_affinity": 4.12}, "gap": 3.6}}, "r²SCAN+rVV10_sites": [{"what": "N", "depth_under_the_top_layer_A": 7.32, "as": "1 N on 3 cations at 1.86 Å, -1.32 e"}, {"what": "N", "depth_under_the_top_layer_A": 6.79, "distances_to_those_before_A": [2.51], "as": "1 N on 3 cations at 1.89 Å, -1.40 e"}, {"what": "O vacancy", "depth_under_the_top_layer_A": 7.32, "distances_to_those_before_A": [3.77, 2.2]}]}}, "r²SCAN+rVV10_structure_with_the_dopants_in_the_top_layer": {"cell_A": [[7.549, 0.0, 0.0], [1.887, 5.125, 0.0], [0.0, 0.0, 33.9]], "fractional_positions": {"O": "0.6632 0.3156 0.7936; 0.5241 0.8966 0.7782; 0.0246 0.9036 0.7775; 0.8446 0.6224 0.7536; 0.7118 0.1728 0.7238; 0.6154 0.6090 0.6894; 0.0750 0.6285 0.6872; 0.4570 0.1834 0.6643; 0.9552 0.1852 0.6621; 0.2786 0.8939 0.6477; 0.7756 0.9041 0.6431; 0.6312 0.4668 0.6197; 0.1393 0.4682 0.6196; 0.5250 0.8891 0.5854; 0.0341 0.8917 0.5844; 0.8867 0.4589 0.5595; 0.3881 0.4578 0.5587; 0.7098 0.1695 0.5424; 0.2085 0.1728 0.5415; 0.5683 0.7398 0.5159; 0.0653 0.7412 0.5157; 0.4617 0.1640 0.4818; 0.9598 0.1659 0.4815; 0.3186 0.7344 0.4556; 0.8179 0.7352 0.4552; 0.1404 0.4459 0.4387; 0.6405 0.4461 0.4386; 0.4969 0.0184 0.4122; 0.9977 0.0187 0.4122; 0.3906 0.4451 0.3787; 0.8908 0.4455 0.3786; 0.7472 0.0187 0.3519; 0.2474 0.0186 0.3518; 0.5702 0.7274 0.3356; 0.0701 0.7274 0.3356; 0.4254 0.3067 0.3084; 0.9252 0.3068 0.3083; 0.3158 0.7448 0.2763; 0.8155 0.7452 0.2762; 0.1743 0.3104 0.2478; 0.6743 0.3105 0.2478; 0.9950 0.0274 0.2255; 0.4950 0.0274 0.2255; 0.3481 0.6153 0.2064; 0.8482 0.6151 0.2064", "Ti": "0.7505 0.9979 0.7694; 0.2633 0.9477 0.7659; 0.6165 0.5359 0.7506; 0.1022 0.5684 0.7389; 0.1891 0.2482 0.6691; 0.6865 0.2664 0.6659; 0.5500 0.8217 0.6435; 0.0437 0.8302 0.6387; 0.1207 0.5261 0.5636; 0.6178 0.5352 0.5628; 0.4789 0.0951 0.5388; 0.9763 0.0988 0.5370; 0.0505 0.8050 0.4593; 0.5499 0.8089 0.4589; 0.4099 0.3699 0.4355; 0.9089 0.3707 0.4348; 0.9795 0.0898 0.3547; 0.4793 0.0913 0.3545; 0.3402 0.6481 0.3332; 0.8398 0.6481 0.3329; 0.9056 0.3851 0.2482; 0.4056 0.3855 0.2482; 0.2700 0.9275 0.2318; 0.7700 0.9274 0.2317", "N": "0.3447 0.6278 0.7444; 0.1965 0.2098 0.7275"}}, "run_times": ["a crystal's r²SCAN+rVV10 relaxation in VASP, with steps from PET-MAD (6 atoms): 370 s on 8 vCPUs (Intel Xeon).", "a search of the faces with the learned potential PET-MAD, 4 runs (36 to 72 atoms): 168 to 471 s each on 16 vCPUs (AMD EPYC, Intel Xeon).", "a film's r²SCAN+rVV10 relaxation in VASP, with steps from PET-MAD (36 atoms): 1,035 s on 16 vCPUs (AMD EPYC).", "a film's r²SCAN+rVV10 relaxation in VASP, with steps from PET-MAD, 11 runs (71 to 72 atoms): 755 to 2,197 s each on 32 vCPUs (AMD EPYC, Intel Xeon).", "a search of the dopants' sites with the learned potential PET-MAD, 12 runs (71 atoms): 278 to 471 s each on 32 vCPUs (AMD EPYC, Intel Xeon).", "a film's single points in VASP, in r²SCAN+rVV10, r²SCAN, PBEsol and the LDA, with Bader's charges by critic2, 4 runs (71 to 72 atoms): 1,355 to 2,378 s each on 32 vCPUs (AMD EPYC, Intel Xeon).", "a film's one-shot HSE06 single point in VASP, after one in r²SCAN+rVV10, 3 runs (71 atoms): 1,897 to 2,773 s each on 16 vCPUs (AMD EPYC, Intel Xeon).", "a film's one-shot HSE06 single point in VASP, after one in r²SCAN+rVV10 (72 atoms): 1,336 s on 32 vCPUs (AMD EPYC).", "a crystal's single points in VASP, in r²SCAN+rVV10, r²SCAN, PBEsol and the LDA, with Bader's charges by critic2 (12 atoms): 192 s on 8 vCPUs (AMD EPYC).", "a crystal's one-shot HSE06 single point in VASP, after one in r²SCAN+rVV10 (12 atoms): 230 s on 8 vCPUs (Intel Xeon).", "a molecule's r²SCAN+rVV10 relaxation in VASP, and its single points in the other functionals, 2 runs (3 to 4 atoms): 344 to 457 s each on 16 vCPUs (AMD EPYC, Intel Xeon)."]}